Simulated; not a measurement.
{"formula": "K2U2TiS6", "space_group": "C2/m", "property": "magnetic ground state among collinear orders", "method": {"name": "r²SCAN+rVV10", "program": "dft", "known_error": "On compounds of Ce, Yb and the actinides in our tests, it told rightly whether a magnet has a net moment or is an antiferromagnet in 29 of 41, and gave moments to 30 of 43 that have no magnetic order. Its competing phases and elements may have used any of our builds. Put on one zero, their energies agreed within 0.13 meV per atom in nine of ten, but about one magnetic run in fifty ended in another state."}, "notes": ["The moments are spins alone, and a site's is that within a sphere whose radius is about 0.4 of its atom's shortest bond.", "A label such as S1 counts that element's sites, in the structure's order.", "The values with spin–orbit coupling rest on a further run, with no atom moved and the spins started along c. All the others leave it out. A small change in an actinide's spin doesn't show that the coupling matters little.", "The polarisation is averaged over about 0.1 eV.", "A partly filled 5f shell has several states in r²SCAN, and a calculation can end in one that is up to 0.1 eV per atom above the lowest, with another gap and another ranking of the magnetic orders.", "The moments on uranium are the spins alone, without the orbital moment, which opposes the spin and is usually as large or larger. The real moments on uranium, and their order, may be quite different, or they may vanish.", "Without a U, r²SCAN+rVV10 can turn an insulating sulfide or selenide with moments into a metal, as r²SCAN did GaV₄S₈ in our tests, though most such metals had no gap in HSE06 either.", "r²SCAN+rVV10 can give a metal moments that are too large, or that the real one lacks, and can choose the wrong order."], "caution": "Some of these results are doubtful; see the notes after them.", "values": {"magnetic_order": "ferromagnetic", "kind_of_order_is_decided_in_this_method": false, "net_moment_μB_per_formula_unit": 6.0, "magnetisation_T": 0.24, "site_moments_μB": {"U": 2.16, "Ti": 0.94, "S1": -0.06, "S2": -0.05}, "spin_polarisation_at_fermi_level_percent": 100, "whole_band_gap_of_the_insulating_spin_eV": 2.95, "with_spin_orbit": {"sizes_of_spin_moments_μB": {"U": 2.01, "Ti": 0.95}, "net_spin_moment_μB_per_formula_unit": 5.77}, "without_it_on_the_same_k_points": {"sizes_of_spin_moments_μB": {"U": 2.16, "Ti": 0.93}, "net_spin_moment_μB_per_formula_unit": 6.0}, "list_of_orders": [{"order": "parallel spins", "energy_meV_per_magnetic_atom": 0}, {"order": "spins opposed in none of the Ti–U pairs at 3.83 Å, none of the U–U pairs at 3.87 Å, none at 3.89 Å and all at 7.74 Å", "energy_meV_per_magnetic_atom": 0.0}, {"order": "spins opposed in none of the Ti–U pairs at 3.83 Å, none of the U–U pairs at 3.87 Å, half at 3.89 Å and none at 7.74 Å", "energy_meV_per_magnetic_atom": 29}, {"order": "spins opposed in all of the Ti–U pairs at 3.83 Å, none of the U–U pairs at 3.87 Å, all at 3.89 Å and none at 7.74 Å", "energy_meV_per_magnetic_atom": 76}, {"order": "Ti opposed to U (spins opposed in all of the Ti–U pairs at 3.83 Å, none of the U–U pairs at 3.87 Å, none at 3.89 Å and none at 7.74 Å) (0.6 μB on Ti)", "energy_meV_per_magnetic_atom": 77}]}, "structure": {"cell": {"a": 6.802, "b": 11.522, "c": 7.754, "beta": 106.97}, "sites": [["K", "4g", 0, 0.1687, 0], ["U", "4h", 0, 0.3322, 0.5], ["Ti", "2c", 0, 0, 0.5], ["S", "4i", 0.245, 0, 0.3077], ["S", "8j", 0.2263, 0.1573, 0.6983]], "relaxed_in": "r²SCAN+rVV10", "starting_structure": "a calculated one from the Alexandria database"}, "ground_state": {"method": "r²SCAN+rVV10", "program": "dft", "energy_above_hull_meV_per_atom": 53}, "notes_on_the_results": {"notes": ["By their coarse meshes of k-points, the list's energies can be several meV off.", "The magnetic order is undecided, since the lowest states are too close to rank with confidence. One of them has opposed spins and no net moment, and the values are for another.", "This is the lowest state found from 13 collinear starts. The list's distances and energies, per U or Ti atom, are from rougher runs with fewer k-points, on the structure relaxed from parallel spins. With the full k-points, and relaxed only where that promised a gain, the best other state lies within 0.1 meV per U or Ti atom of it. The list leaves out further states, from +62 up.", "It is a half-metal, with its gap in the minority spin. r²SCAN puts the filled 5f levels of uranium too high and the empty ones too low, which can close a gap, and then makes its magnetic order and spin polarisation unreliable."]}}